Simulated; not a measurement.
{"formula": "IrPd2Ga8", "space_group": "C2/m", "property": "Mössbauer parameters", "of": {"nucleus": "193Ir"}, "method": {"name": "r²SCAN", "program": "dft", "known_error": "These runs use's own PAW data, which differ from the ground state's."}, "notes": ["Spin–orbit coupling is left out, which can move the gradients at and beside Ir. In our tests it moved some heavy elements' by next to nothing, and Bi's in Bi₂Se₃ by over half."], "structure": {"cell": {"a": 17.233, "b": 4.048, "c": 5.285, "beta": 101.81}, "sites": [["Ir", "2a", 0, 0, 0], ["Pd", "4i", 0.3053, 0, 0.3767], ["Ga", "4i", 0.1151, 0, 0.7819], ["Ga", "4i", 0.1353, 0, 0.31], ["Ga", "4i", 0.2843, 0, 0.8696], ["Ga", "4i", 0.4839, 0, 0.7149]], "relaxed_in": "r²SCAN", "starting_structure": "a calculated one from the Alexandria database"}, "values": {"sites": {"Ir": {"isomer_shift_mm_per_s": 0.15, "quadrupole_splitting_mm_per_s": 0.66, "Vzz_1e21_V_per_m2": 3.98, "asymmetry": 0.65, "Vzz_axis": "towards a neighbouring Ga"}}}, "ground_state": {"method": "r²SCAN", "program": "dft", "energy_above_hull_meV_per_atom": 63, "magnetic_order": "none"}, "notes_on_the_results": {"notes": ["The parameters are for atoms at rest. Velocities are for the γ ray of 73 keV. The splitting has the sign of eQVzz, for the ground level's tabulated quadrupole moment Q of +751 mb (Stone, IAEA, INDC(NDS)-0833, 2021).", "At Ir, a coarser mesh of k-points changes the quadrupole splitting by 0.08 mm/s.", "By Löwdin's projections in the DFT code, Ir's d orbitals hold 8.15 electrons, and dxy + dx²−y² − (dxz + dyz)/2 − dz² is +0.08, with z along the axis of Vzz. These counts move charge from anions to cations, so they compare only between sites with like neighbours, and to about 0.03 electron. A positive imbalance makes Vzz more positive, but uneven p orbitals, which aren't counted, often outweigh it.", "The isomer shift is against Ir metal, from the density at the nucleus by a straight line that is fitted to the measured shifts of 7 sites. So few sites make the known error itself unsure, and five of them are complex ions, which we calculated in salts of our own choice."]}, "run_times": {"this_property": ["r²SCAN single point with electric field gradients (11 atoms, 1,080 k-points): 70 s on 4 vCPUs (Intel Xeon).", "r²SCAN single point with electric field gradients on a coarser k-mesh as a check (11 atoms, 576 k-points): 28 s on 4 vCPUs (Intel Xeon).", "r²SCAN single point (11 atoms, 576 k-points): 33 s on 16 vCPUs (Intel Xeon).", "Together these used 15 vCPU-minutes."]}}